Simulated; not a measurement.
{"formula": "LaPd3S4", "space_group": "Pm-3n", "property": "surface energy and work function", "of": {"face": "(1 1 0)", "terminations": ["LaS2, with Pd at 1.20 Å beneath it as cut", "Pd, with PdS2 at 1.20 Å beneath it as cut"]}, "method": {"name": "r²SCAN on a slab", "program": "dft", "known_error": "In our r²SCAN tests, work functions were 0.2 eV too low on average and up to 0.7 (37 faces of 16 crystals), and five elements' mean surface energies within 21% of measurement; compounds' are untested."}, "notes": ["The surface stress is rough: in our test on one face of a metal, it went from 0.8 to 1.9 N/m with the mesh and the thickness.", "The cut breaks 9.3 Pd–S (2.39 Å) and 6.2 La–S (2.93 Å) bonds per nm², for the two new faces together.", "The slab's two sides differ, so its energy and stress are their means, and any pair of numbers is in the order of the terminations.", "The slab is bare and stoichiometric. A learned potential (PET-OMat) chose its cut and starting positions, from which r²SCAN relaxed it, with its middle held. A reconstruction may have been missed, and no other thickness was tried."], "structure": {"cell": {"a": 6.767}, "sites": [["La", "2a", 0, 0, 0], ["Pd", "6c", 0.25, 0, 0.5], ["S", "8e", 0.25, 0.25, 0.25]], "relaxed_in": "r²SCAN", "starting_structure": "a calculated one from the Materials Project", "slab": {"atoms": 48, "thickness_A": 14.4, "surface_cell": {"a": 6.77, "b": 9.57, "gamma": 90.0}}}, "values": {"mean_surface_energy_J_per_m2": 0.97, "work_function_eV": [3.79, 5.02], "mean_tensile_surface_stress_averaged_over_directions_N_per_m": 1.4, "outer_atoms_move_out_from_slab_middle_A": [{"La": -0.15, "S": 0.01}, {"Pd": -0.76}]}, "ground_state": {"method": "r²SCAN", "program": "dft", "energy_above_hull_meV_per_atom": 0, "magnetic_order": "none"}, "notes_on_the_results": {"notes": ["Another cut of this face gives 0.9 J/m², as the mean of its two sides.", "Another cut of this face gives 0.95 J/m²."]}, "run_times": {"this_property": ["The learned potential PET-OMat, first guess at the structure, which DFT may not use (16 atoms): 10 s on 4 vCPUs (AMD EPYC).", "The learned potential PET-OMat, screening and relaxations of candidate slabs, 3 runs (at most 112 atoms): from 2.0 min (1 face) to 3.4 min (7 faces) on 16 vCPUs (AMD EPYC), summing to 8.0 min.", "r²SCAN relaxation in a fixed cell, 5 runs (cell with vacuum): from 53 s (48 atoms, 24 k-points, 5 steps) to 2.0 min (48 atoms, 24 k-points, 7 steps) on 16 vCPUs (AMD EPYC), summing to 7.6 min.", "r²SCAN single point, 8 runs: from 22 s (16 atoms, 720 k-points) to 90 s (48 atoms, 48 k-points, cell with vacuum) on 16 vCPUs (AMD EPYC), summing to 8.1 min.", "Together these used 6.3 vCPU-hours.", "These runs were for 5 cuts of its faces together."]}}